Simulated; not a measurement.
{"formula": "Mn(AsF6)2", "space_group": "P-1", "property": "one free layer's structure and bands, and the energy to peel it off the crystal", "method": {"name": "r²SCAN+U+rVV10 (U = 1.7 eV on Mn), with HSE06 for the gap that is marked so", "program": "dft", "known_error": "Layers with moments or a Hubbard U are all but untested against measurement, and in our tests of r²SCAN+rVV10 on others its exfoliation energies lay within the wide scatter of measurements for three crystals and 35% under the one measurement for a fourth, the gaps of 11 monolayers were on average a fifth narrower than tunnelling spectra give on a substrate (which itself narrows them), and the ionisation energies of three dichalcogenides were within 0.15 eV of the usual values on a substrate, so that with the narrow gaps their affinities came out 0.4 to 0.6 eV too large, while wide-gap BN's ionisation energy was 1.5 eV too small. Those tests were all without HSE06."}, "notes": ["The gap is called direct or indirect in the zone of the layer's magnetic cell.", "The layer's gap and levels depend on the Hubbard U, and on the program: in our tests on three such layers, two programs' gaps differed by 0.03 to 0.5 eV.", "The layer's values leave out spin–orbit coupling.", "The free layer keeps the order of spins that it has within the crystal, and no other was tried.", "The shortest contact between the crystal's layers is F–F.", "The layer was relaxed with about 14 Å of vacuum between its images, keeping its symmetry, and wasn't tested for distortions or unstable vibrations. Its cell is converged to about 0.3% by its stress, with any steps made between relaxations in fixed cells.", "The space group and the ground state are the bulk crystal's, as are the sizes of the errors in the later notes, though their warnings about the method hold for the layer too.", "The remaining notes are on the crystal's structure and ground state.", "In our tests on five chlorides and bromides, the gap in r²SCAN with a U was up to 1.5 eV too narrow. We have tested no fluoride, whose gap may be several eV too narrow.", "r²SCAN+U+rVV10 can choose the wrong magnetic order, or give one to a crystal that really has none."], "caution": "Some of these results are doubtful; see the notes after them.", "values": {"exfoliation_energy_meV_per_Å2": 14.8, "exfoliation_energy_meV_per_atom": 23, "layer_band_gap_eV": 4.37, "layer_gap_is_direct": true, "layer_valence_top_at": "Γ", "layer_conduction_bottom_at": "Γ", "layer_band_gap_hse06_eV": 5.59, "layer_ionisation_energy_eV": 9.46, "layer_electron_affinity_eV": 5.09, "layer_magnetic_order": "antiferromagnetic", "layer_thickness_between_outermost_nuclei_Å": 6.96, "layer_strain_when_freed_percent": {"least": -0.5, "greatest": 0.2}, "layer_spacing_in_the_crystal_Å": 7.96, "shortest_contact_between_layers_Å": 2.84}, "structure": {"free_layer": {"layer_group_in_its_standard_setting": "p-1", "cell": {"a": 4.868, "b": 9.442, "gamma": 89.86}, "columns": ["element", "x", "y", "height_Å", "moment_within_its_sphere_μB"], "atoms": [["Mn", 0.0, 0.0, 0.0, 4.29], ["Mn", 0.5, 0.5, 0.0, -4.29], ["As", 0.49, 0.1853, -2.12, 0.0], ["As", 0.99, 0.6853, -2.12, 0.0], ["As", 0.01, 0.3147, 2.12, 0.0], ["As", 0.51, 0.8147, 2.12, 0.0], ["F", 0.1531, 0.7481, -3.479, 0.0], ["F", 0.6531, 0.2481, -3.479, 0.0], ["F", 0.3502, 0.043, -2.893, 0.0], ["F", 0.8502, 0.543, -2.893, 0.0], ["F", 0.206, 0.2893, -2.288, 0.0], ["F", 0.706, 0.7893, -2.288, 0.0], ["F", 0.2865, 0.5831, -1.676, -0.02], ["F", 0.7865, 0.0831, -1.676, 0.02], ["F", 0.14, 0.8221, -1.103, 0.02], ["F", 0.64, 0.3221, -1.103, -0.02], ["F", 0.351, 0.1196, -0.553, 0.02], ["F", 0.851, 0.6196, -0.553, -0.02], ["F", 0.149, 0.3805, 0.553, -0.02], ["F", 0.649, 0.8804, 0.553, 0.02], ["F", 0.36, 0.6779, 1.103, -0.02], ["F", 0.86, 0.1779, 1.103, 0.02], ["F", 0.2135, 0.9169, 1.676, 0.02], ["F", 0.7135, 0.4169, 1.676, -0.02], ["F", 0.294, 0.2107, 2.288, 0.0], ["F", 0.794, 0.7107, 2.288, 0.0], ["F", 0.1498, 0.457, 2.893, 0.0], ["F", 0.6498, 0.957, 2.893, 0.0], ["F", 0.3469, 0.7519, 3.479, 0.0], ["F", 0.8469, 0.2519, 3.479, 0.0]], "relaxed_in": "r²SCAN+U+rVV10 (U = 1.7 eV on Mn)"}, "bulk_crystal": {"cell": {"a": 4.878, "b": 5.328, "c": 8.355, "alpha": 74.46, "beta": 90.01, "gamma": 62.47}, "sites": [["Mn", "1a", 0, 0, 0], ["As", "2i", 0.2532, 0.5111, 0.7355], ["F", "2i", -0.0179, 0.7287, 0.5638], ["F", "2i", -0.0009, 0.7194, 0.8615], ["F", "2i", 0.0724, 0.2804, 0.7907], ["F", "2i", 0.4289, 0.7271, 0.714], ["F", "2i", 0.4888, 0.7264, 0.3593], ["F", "2i", 0.4906, 0.7249, 0.067]], "relaxed_in": "r²SCAN+U+rVV10 (U = 1.7 eV on Mn)", "starting_structure": "a guess, made by putting other elements into another crystal's structure, and relaxing or resizing it with learned potentials"}}, "ground_state": {"method": "r²SCAN+U+rVV10", "program": "dft", "energy_above_hull_meV_per_atom": 0, "magnetic_order": "antiferromagnetic"}, "notes_on_the_results": {"notes": ["Where the edges lie is less sure than the gap, since other valleys may come close.", "In HSE06, by the DFT code, at the same positions and without spin–orbit coupling, the layer's gap is 5.59 eV. The crystal's gap in HSE06 is 5.43 eV.", "The cell given is the layer's magnetic one, with 2 times the area of its chemical cell."]}, "run_times": {"this_property": ["r²SCAN+U+rVV10 single point, 8 runs (30 atoms, spin-polarised): from 13 s (60 k-points) to 17 s (15 k-points, cell with vacuum) on 16 vCPUs (AMD EPYC), summing to 2.0 min.", "r²SCAN+U+rVV10 relaxation in a fixed cell, 5 runs (30 atoms, 15 k-points, spin-polarised, cell with vacuum): from 21 s (5 steps) to 30 s (6 steps) on 16 vCPUs (AMD EPYC), summing to 2.0 min.", "r²SCAN+U+rVV10 single point with band energies, 2 runs (30 atoms, 15 k-points, spin-polarised, cell with vacuum): 27 s (bands at 16 k-points) and 49 s (bands at 52 k-points) on 16 vCPUs (AMD EPYC).", "HSE06 single point with band energies (30 atoms, 6 k-points, bands at 3 k-points, spin-polarised, cell with vacuum): 46 s on 32 vCPUs (AMD EPYC).", "HSE06 single point with band energies (30 atoms, 18 k-points, bands at 4 k-points, spin-polarised): 60 s on 16 vCPUs (AMD EPYC).", "Together these used 2.1 vCPU-hours."]}}